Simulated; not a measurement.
{"formula": "CoMnAlO4", "space_group": "P4_122", "property": "band gap", "method": {"name": "HSE06, without phonons or spin–orbit coupling", "program": "dft", "known_error": "In our tests on 44 magnetic insulators of 3d metals, HSE06 missed the measured gap, mostly an edge of absorption, by 0.7 eV on average, and was usually too wide."}, "notes": ["Whether the gap is direct is judged in the zone of the magnetic cell, which is twice as large as the crystal's primitive cell and folds its bands.", "Excitations within a partly filled d shell can absorb light far below this gap.", "The remaining notes are on the crystal's structure and ground state.", "r²SCAN+U can choose the wrong magnetic order, or give one to a crystal that really has none."], "caution": "The crystal's structure or ground state is in some doubt; see the notes after the results.", "structure": {"cell": {"a": 5.72, "c": 8.679}, "sites": [["Co", "4a", 0, 0.2435, 0], ["Mn", "4b", 0.5, 0.2416, 0], ["Al", "4c", 0.2589, 0.2589, 0.375], ["O", "8d", 0.0003, 0.2617, 0.7425], ["O", "8d", 0.2618, 0.4867, 0.0047]], "relaxed_in": "r²SCAN+U (U = 2.3 eV on Co and 1.7 eV on Mn)", "starting_structure": "a calculated one from the Open Quantum Materials Database"}, "values": {"band_gap_eV": 2.72, "gap_type": "direct", "least_direct_gap_eV": 2.72, "sizes_of_the_largest_moments_within_atomic_spheres_μB": {"Mn": 3.35, "Co": 2.6}}, "ground_state": {"method": "r²SCAN+U", "program": "dft", "energy_above_hull_meV_per_atom": 83, "band_gap_eV": 1.55, "magnetic_order": "antiferromagnetic"}, "notes_on_the_results": {"notes": ["The remaining notes are on the crystal's structure and ground state.", "In rougher runs, whose k-points may differ, another magnetic order lies only 1.5 meV per Co or Mn atom above the one that is given, and has a gap in r²SCAN+U that is about 0.4 eV narrower."]}, "run_times": {"this_property": ["HSE06 single point with band energies (56 atoms, 8 k-points, bands at 4 k-points, spin-polarised): 2.0 min on 32 vCPUs (Intel Xeon)."]}}